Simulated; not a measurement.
{"formula": "Mg2Ir2Al", "space_group": "Immm", "property": "Bader charges", "method": {"name": "r²SCAN, with Bader's analysis of the density", "program": "our DFT code", "known_error": "In our tests on over 100 crystals, our DFT code's and VASP's mean charges of an element differed by 0.01 e in the median, and by about 0.3 e at most, in perchlorates, where our DFT code's match a calculation with all the electrons."}, "notes": ["A Bader charge is not an oxidation state: in a salt it's usually smaller, and in an alloy it also counts how the atoms share the space.", "Our own script averages the atoms' charges, and gives any maximum of the density on a bond between two like atoms of a non-metal or metalloid to those atoms.", "Electrons between the atoms, as in an electride, count as an atom's unless the density has a maximum there.", "The values leave out spin–orbit coupling."], "values": {"mean_charges_e": {"Mg": 1.61, "Ir": -2.58, "Al": 1.95}, "mean_basin_volumes_Å3": {"Mg": 5.8, "Ir": 32.7, "Al": 7.0}}, "structure": {"cell": {"a": 3.856, "b": 5.584, "c": 7.8}, "sites": [["Mg", "4i", 0, 0, 0.298], ["Ir", "4g", 0, 0.2702, 0], ["Al", "2b", 0, 0.5, 0.5]], "relaxed_in": "r²SCAN", "starting_structure": "a calculated one from the Alexandria database"}, "ground_state": {"method": "r²SCAN", "program": "our DFT code", "energy_above_hull_meV_per_atom": 115, "magnetic_order": "none"}, "run_times": {"this_property": ["Our DFT code, r²SCAN single point with Bader charges (5 atoms, 1,215 k-points): 24 s on 4 vCPUs (Intel Xeon)."]}}